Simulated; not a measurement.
{"formula": "Sc3Rh2Ga9", "space_group": "Immm", "property": "orbital make-up of the electronic states", "method": {"name": "r²SCAN, with Löwdin's projections of the states", "program": "our DFT code", "known_error": "In our tests on 61 crystals, our DFT code and VASP agreed within 0.05 eV on a centre and 1 point on a share nine times in ten, but another choice of orbitals often changes a share by 10 to 60% of itself, and typically moves a centre by 0.1 eV, or by 0.3 for an early metal's d and 0.7 for a metal's p."}, "notes": ["Our DFT code projects the states on free atoms' orbitals, made orthogonal by Löwdin's method, and our own script averages over energy, so counts and shares are approximate.", "A shell's centre is the mean energy of the middle 80% of its filled states, over all its element's atoms, and its marks are the means around their 10% and 90% points. Its count includes its share of the bonds, so a formally empty shell has one too.", "Energies are from the Fermi level, and states are counted down to −12 eV, or −17 for Sc 3d, Ga 4s and Ga 4p. A shell may have gaps between its marks, so its centre is a mean and needn't be a level. Weight in a distant band can pull a mark far out, and the centre too.", "Densities of states are of both spins, and are converged to about 5%, except beside narrow peaks and in dips. Those at the Fermi level are averaged over about 0.1 eV, so beside a steep edge they take in its tail.", "The rest of the states lies in shells that aren't named, such as most elements' outer s, or in no orbital, as between the atoms. Most metals' empty p shells aren't projected on, so their neighbours' counts and shares take in part of that weight.", "The d shell of Sc is wide enough to take in part of the neighbours' states, so its weight in the filled states and at the Fermi level can be too high."], "values": {"filled_shells": {"Sc 3d": {"electrons_per_atom": 1.8, "centre_eV": -2.2, "lower_mark_eV": -6.5, "upper_mark_eV": -0.5}, "Rh 4d": {"electrons_per_atom": 8.4, "centre_eV": -2.94, "lower_mark_eV": -4.9, "upper_mark_eV": -1.2}, "Ga 4s": {"electrons_per_atom": 1.0, "centre_eV": -7.53, "lower_mark_eV": -10.6, "upper_mark_eV": -3.0}, "Ga 4p": {"electrons_per_atom": 2.3, "centre_eV": -3.98, "lower_mark_eV": -8.7, "upper_mark_eV": -1.1}}, "states_at_the_fermi_level_per_eV_per_atom": 0.31, "mean_states_per_eV_per_atom_in_ranges_from_the_fermi_level": {"−1.5 to 0 eV": 0.4, "−0.3 to 0 eV": 0.27, "0 to 0.3 eV": 0.28, "0 to 1.5 eV": 0.46}, "shares_at_the_fermi_level_percent": {"Sc 3d": 37, "Ga 4p": 32, "Rh 4d": 23, "Ga 4s": 4, "the rest": 4}, "states_at_the_fermi_level_per_eV_per_atom_of_its_element": {"Sc 3d": 0.54, "Rh 4d": 0.51, "Ga 4s": 0.019, "Ga 4p": 0.16}}, "structure": {"cell": {"a": 4.115, "b": 9.325, "c": 11.938}, "sites": [["Sc", "2a", 0, 0, 0], ["Sc", "4i", 0, 0, 0.2962], ["Rh", "4h", 0, 0.1705, 0.5], ["Ga", "2d", 0.5, 0, 0.5], ["Ga", "8l", 0, 0.2849, 0.1374], ["Ga", "8l", 0, 0.3675, 0.3493]], "relaxed_in": "r²SCAN", "starting_structure": "a calculated one from the Alexandria database"}, "ground_state": {"method": "r²SCAN", "program": "our DFT code", "energy_above_hull_meV_per_atom": 20, "magnetic_order": "none"}, "notes_on_the_results": {"notes": ["Within 1.5 eV of the Fermi level the density of states, per eV and atom and averaged over about 0.1 eV, is highest (0.76) at +1.00 eV. Within 1.5 eV of the Fermi level it is lowest (0.20) at +0.50 eV."]}, "run_times": {"this_property": ["Our DFT code, r²SCAN single point with density of states (14 atoms, 10×10×10 k-mesh, 18×18×18 k-mesh for the density of states): 2.0 min on 16 vCPUs (AMD EPYC)."]}}